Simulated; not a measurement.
{"material": "amorphous SiO₂/largely crystalline HfO₂ with an oxide layer of 50% Ga and 50% Sr", "family": "dipole layers between amorphous silica and largely crystalline hafnia", "design": {"dopant": "Sr", "codopant": "Ga", "share": 50}, "added_cations_1e14_per_cm2": {"Ga": 3.63, "Sr": 3.63}, "method": "Learned potentials made this structure. NEP89 quenched the two films, and PET-MAD relaxed them, and then, with every mass set to 25 u, melted the middle of the stack at 5000 K, held it at 3200 K for 4.5 ps, cooled it to 1400 K in 9 ps and then to 100 K, and relaxed it. r²SCAN at 500 eV (PAW, Γ point, dipole correction) then relaxed it for up to 12 steps, towards 0.12 eV/Å. Atoms tagged 0 stayed where the potentials put them, and those tagged 2 moved as one body. The undoped stacks' and crystalline oxides' values were calculated beforehand in the DFT code, with the same PAW files. A threshold shift is the vacuum step of a blank, which is the same stack with a layer of HfO₂, less this stack's.", "check_against_measurements": "This method missed its check: for six elements, differences between mean shifts were 0.32 V off, where 0.25 was allowed and predicting no change gives 0.44. That supports a large change's direction, and not its size. The other quantities are unchecked. No measured shift was compared for Ga. Measured with Sr alone, in other stacks: the most negative of five caps of unknown dose (Kirsch et al., Applied Physics Letters, 2008), whose shifts were 0.25 to 0.6 V in size (Sivasubramani et al., VLSI Symposium 2007).", "limits": "There is no silicon channel, gate metal or fixed charge, and the layer was put at the interface by hand. The potentials have no explicit long-range electrostatics. PET-MAD's energies favour large dipoles more than r²SCAN's do, so it probably exaggerates differences between layers. The slab's free faces can set its gap. The melt's height is fixed by an assumed volume for each oxide, which the added thickness mostly repeats.", "note": "This is one small glass. Its step scatters from glass to glass by 0.6 to 1.2 V, depending on the layer, so only the mean of many is a prediction. A state's shares are as the DFT code divides it among the atoms, and another division would give other shares.", "zero_of_the_shifts": "The blank only adds HfO₂ to HfO₂, which should shift nothing, yet its vacuum step lies 0.26 ± 0.05 V from that of the stack with no layer, for an unknown cause. So the zero of these shifts is unsure by about that much, and those from the blank were mostly more negative than the measured ones.", "threshold_shift_of_all_cells_V": {"mean": -0.615, "standard_error": 0.08, "cells": 128, "mean_from_the_stack_with_no_layer": -0.35}, "r2SCAN": {"vacuum_step_hafnia_less_silica_eV": -1.167, "slab_gap_eV": 4.123, "highest_filled_state_shares": {"O": 0.95, "Si": 0.0, "Hf": 0.04, "Sr": 0.01, "Ga": 0.0}, "lowest_empty_state_shares": {"O": 0.56, "Si": 0.03, "Hf": 0.21, "Sr": 0.02, "Ga": 0.19}, "threshold_shift_V": -0.61, "largest_force_left_eV_per_angstrom": 0.094, "dopants": {"Ga": {"effective_coordination_number": 4.15, "oxygen_bond_angstrom": 1.88, "share_of_its_oxygens_on_Si": 0.47, "share_of_its_oxygens_on_Hf": 0.6}, "Sr": {"effective_coordination_number": 6.87, "oxygen_bond_angstrom": 2.601, "share_of_its_oxygens_on_Si": 0.64, "share_of_its_oxygens_on_Hf": 0.56}}, "Si_O_Si_bridges": 40, "oxygens_on_one_Si": 16, "O_O_bonds": 0}, "structure_from_the_learned_potentials": {"cell_angstrom": [10.5, 10.5, 29.0], "elements": "O O Si O Si Si Si O O O O Si O O O O O O O Si O Si O Si O Si Si O O Si O Si O O O O O Si O O Si O Si Si O O Si O O O O Si Si O O O Si O Si O O O O O O O O Si O Si Si O O O O O Hf O O Hf Hf Hf O O Hf O O O O O Hf O O Hf Hf Hf Hf O O O O O Hf O Hf O O O Hf O O O O O O O Hf Hf Hf Hf Hf O Hf Hf O O O O O O Hf O O Hf O O O Hf O O Hf O O O O Sr O Ga Ga O O O O Sr Ga O Sr Sr O O Ga O", "tags": "101011100100100101101010100100100100001110111010000001001110011101100010112121111111211222211212121111211221211222221111112121111111211112211111111111111111111111", "positions_angstrom": [[3.444, 1.208, 9.952], [4.858, 1.587, 7.618], [5.02, 6.882, 9.497], [4.294, 5.002, 6.697], [10.312, 4.07, 12.228], [1.598, 6.473, 13.087], [1.3, 1.426, 13.375], [9.667, 4.363, 6.101], [8.791, 8.791, 8.244], [0.497, 2.703, 12.761], [9.619, 6.216, 7.764], [8.195, 3.984, 6.722], [4.342, 5.95, 10.638], [8.882, 0.385, 5.15], [7.023, 5.058, 6.366], [9.75, 3.809, 10.704], [2.601, 3.229, 5.885], [5.39, 2.102, 14.221], [7.412, 2.534, 10.306], [2.325, 1.642, 5.986], [10.494, 4.556, 15.91], [7.65, 1.052, 5.995], [2.287, 0.769, 12.294], [9.894, 7.629, 8.501], [4.263, 9.733, 11.458], [5.708, 5.776, 6.953], [1.197, 8.036, 6.225], [1.288, 6.423, 14.704], [0.794, 8.129, 7.822], [0.125, 5.529, 6.67], [5.897, 8.007, 10.301], [8.999, 10.402, 8.25], [2.305, 1.253, 7.589], [0.99, 5.22, 12.263], [0.942, 1.291, 5.243], [7.701, 0.554, 7.547], [5.988, 5.991, 8.541], [3.509, 1.893, 8.496], [6.556, 0.068, 10.419], [6.716, 9.084, 12.565], [5.965, 6.182, 14.616], [0.524, 9.231, 5.372], [5.824, 9.37, 11.234], [2.919, 0.048, 10.985], [5.328, 7.437, 15.395], [8.339, 3.732, 8.318], [1.387, 5.402, 15.972], [3.242, 3.494, 8.505], [4.696, 9.592, 7.062], [5.389, 7.23, 6.292], [7.774, 2.646, 5.943], [4.857, 0.524, 6.36], [4.173, 8.086, 6.969], [7.472, 5.044, 10.677], [3.883, 7.493, 8.463], [3.593, 0.827, 5.377], [8.271, 3.9, 9.931], [1.778, 9.59, 10.392], [4.37, 5.649, 12.216], [1.544, 5.079, 7.33], [6.196, 0.616, 5.462], [9.135, 4.631, 13.197], [1.047, 7.908, 12.724], [10.091, 7.43, 10.092], [0.556, 6.672, 5.604], [9.086, 0.501, 9.757], [2.296, 2.041, 14.552], [10.387, 0.167, 5.73], [2.803, 8.039, 6.109], [2.924, 4.26, 7.1], [7.844, 1.02, 10.68], [10.269, 0.291, 7.34], [5.011, 2.718, 20.566], [8.452, 0.99, 21.095], [6.081, 4.462, 22.027], [4.651, 2.616, 16.727], [1.806, 6.208, 23.003], [4.98, 6.211, 20.598], [8.814, 8.942, 15.084], [8.832, 7.94, 19.011], [4.516, 8.256, 17.087], [3.356, 0.767, 17.154], [1.493, 10.411, 17.374], [8.481, 7.88, 21.028], [9.492, 0.959, 22.781], [7.647, 2.694, 19.458], [0.413, 0.824, 19.719], [6.08, 0.961, 22.034], [8.278, 2.709, 23.128], [3.136, 7.96, 22.965], [6.969, 6.214, 21.408], [3.25, 9.341, 16.14], [5.443, 10.027, 17.209], [1.807, 9.705, 23.007], [4.064, 7.974, 21.074], [6.97, 2.71, 21.409], [1.423, 2.666, 19.277], [8.276, 6.203, 23.124], [0.473, 8.121, 19.575], [7.442, 6.079, 19.421], [7.667, 9.753, 19.503], [9.386, 9.461, 17.732], [9.493, 4.46, 22.768], [2.106, 2.423, 17.443], [3.93, 3.335, 14.449], [3.132, 0.957, 22.954], [0.055, 2.701, 22.065], [2.765, 4.512, 15.872], [6.97, 9.711, 21.412], [8.519, 4.481, 21.031], [2.48, 6.282, 21.044], [8.275, 9.705, 23.134], [0.054, 6.207, 22.068], [0.054, 9.705, 22.077], [6.079, 7.961, 22.035], [0.767, 4.454, 23.841], [4.054, 4.459, 21.076], [4.114, 0.95, 21.136], [8.341, 10.029, 13.429], [8.978, 4.372, 19.01], [6.602, 1.996, 15.866], [4.92, 5.866, 17.596], [9.492, 7.96, 22.777], [7.637, 9.587, 16.599], [3.134, 4.461, 22.953], [3.068, 4.372, 19.113], [2.568, 9.703, 21.133], [1.679, 6.341, 17.255], [7.583, 6.142, 14.773], [5.35, 4.736, 15.024], [1.319, 6.26, 19.235], [5.044, 9.706, 20.595], [0.766, 0.96, 23.85], [8.841, 0.985, 19.079], [3.256, 0.767, 19.145], [8.043, 3.014, 15.051], [9.959, 2.672, 18.338], [1.805, 2.706, 23.001], [0.765, 7.954, 23.849], [7.894, 1.07, 17.236], [1.612, 9.739, 19.26], [0.528, 4.448, 19.71], [0.211, 0.454, 14.102], [2.526, 2.649, 21.094], [8.138, 1.198, 12.268], [0.788, 8.874, 15.486], [7.197, 7.79, 17.526], [0.416, 8.702, 11.184], [6.724, 5.975, 17.689], [4.222, 4.073, 12.584], [7.922, 4.681, 17.168], [3.2, 6.442, 12.974], [3.273, 8.186, 18.946], [6.902, 3.413, 12.684], [3.901, 4.287, 17.449], [9.365, 9.167, 12.022], [0.019, 2.052, 16.075], [8.131, 6.92, 11.917], [7.068, 0.278, 14.983], [9.821, 6.224, 18.516], [8.69, 4.743, 15.266], [5.761, 6.192, 12.933]]}, "structure_after_r2SCAN": {"cell_angstrom": [10.5, 10.5, 29.0], "elements": "O O Si O Si Si Si O O O O Si O O O O O O O Si O Si O Si O Si Si O O Si O Si O O O O O Si O O Si O Si Si O O Si O O O O Si Si O O O Si O Si O O O O O O O O Si O Si Si O O O O O Hf O O Hf Hf Hf O O Hf O O O O O Hf O O Hf Hf Hf Hf O O O O O Hf O Hf O O O Hf O O O O O O O Hf Hf Hf Hf Hf O Hf Hf O O O O O O Hf O O Hf O O O Hf O O Hf O O O O Sr O Ga Ga O O O O Sr Ga O Sr Sr O O Ga O", "tags": "101011100100100101101010100100100100001110111010000001001110011101100010112121111111211222211212121111211221211222221111112121111111211112211111111111111111111111", "positions_angstrom": [[3.422, 1.213, 9.945], [4.858, 1.587, 7.618], [4.966, 6.818, 9.482], [4.294, 5.002, 6.697], [10.234, 4.012, 12.205], [1.431, 6.458, 12.943], [1.272, 1.389, 13.388], [9.667, 4.363, 6.101], [8.791, 8.791, 8.244], [0.612, 2.81, 12.886], [9.619, 6.216, 7.764], [8.195, 3.984, 6.722], [4.208, 5.838, 10.518], [8.882, 0.385, 5.15], [7.023, 5.058, 6.366], [9.664, 3.587, 10.727], [2.601, 3.229, 5.885], [5.233, 2.021, 14.084], [7.301, 2.438, 10.209], [2.325, 1.642, 5.986], [10.285, 4.447, 15.793], [7.65, 1.052, 5.995], [2.335, 0.871, 12.3], [9.894, 7.629, 8.501], [4.108, 9.652, 11.352], [5.708, 5.776, 6.953], [1.197, 8.036, 6.225], [1.057, 6.312, 14.533], [0.794, 8.129, 7.822], [0.125, 5.529, 6.67], [5.82, 7.907, 10.335], [8.999, 10.402, 8.25], [2.305, 1.253, 7.589], [0.761, 5.286, 12.056], [0.942, 1.291, 5.243], [7.701, 0.554, 7.547], [5.988, 5.991, 8.541], [3.509, 1.893, 8.496], [6.478, -0.042, 10.398], [6.474, 9.0, 12.579], [5.78, 6.067, 14.461], [0.524, 9.231, 5.372], [5.674, 9.294, 11.202], [2.818, 0.084, 10.96], [5.074, 7.288, 15.21], [8.339, 3.732, 8.318], [1.166, 5.301, 15.81], [3.242, 3.494, 8.505], [4.696, 9.592, 7.062], [5.389, 7.23, 6.292], [7.774, 2.646, 5.943], [4.857, 0.524, 6.36], [4.173, 8.086, 6.969], [7.433, 4.937, 10.673], [3.883, 7.493, 8.463], [3.593, 0.827, 5.377], [8.215, 3.79, 9.922], [1.558, 9.755, 10.424], [4.18, 5.538, 12.093], [1.544, 5.079, 7.33], [6.196, 0.616, 5.462], [9.029, 4.523, 13.154], [0.974, 7.953, 12.671], [10.061, 7.436, 10.087], [0.556, 6.672, 5.604], [9.042, 0.462, 9.773], [2.252, 1.777, 14.687], [10.387, 0.167, 5.73], [2.803, 8.039, 6.109], [2.924, 4.26, 7.1], [7.746, 0.944, 10.646], [10.269, 0.291, 7.34], [4.684, 2.579, 20.371], [8.115, 0.828, 20.92], [5.748, 4.32, 21.841], [4.387, 2.574, 16.563], [1.474, 6.066, 22.818], [4.658, 6.078, 20.417], [8.662, 8.934, 14.989], [8.65, 7.82, 18.87], [4.143, 8.076, 16.885], [2.838, 0.831, 16.816], [1.088, 10.379, 17.115], [8.159, 7.719, 20.851], [9.159, 0.817, 22.596], [7.328, 2.567, 19.308], [0.142, 0.677, 19.587], [5.747, 0.819, 21.848], [7.945, 2.567, 22.943], [2.803, 7.818, 22.78], [6.636, 6.072, 21.223], [3.022, 9.383, 15.971], [5.424, 9.454, 17.152], [1.474, 9.563, 22.822], [3.738, 7.84, 20.896], [6.637, 2.568, 21.224], [1.093, 2.526, 19.134], [7.943, 6.062, 22.938], [0.229, 7.989, 19.404], [7.131, 5.909, 19.247], [7.332, 9.571, 19.329], [9.15, 9.49, 17.735], [9.16, 4.318, 22.583], [1.684, 2.435, 17.256], [3.777, 3.236, 14.338], [2.799, 0.815, 22.769], [-0.278, 2.559, 21.88], [2.573, 4.457, 15.683], [6.637, 9.569, 21.226], [8.189, 4.353, 20.866], [2.167, 6.139, 20.878], [7.942, 9.563, 22.949], [-0.279, 6.065, 21.882], [-0.279, 9.563, 21.891], [5.746, 7.819, 21.85], [0.434, 4.312, 23.656], [3.746, 4.322, 20.914], [3.778, 0.814, 20.934], [8.054, 9.965, 13.389], [8.676, 4.227, 18.873], [6.396, 1.97, 15.769], [4.698, 5.821, 17.414], [9.159, 7.818, 22.592], [7.405, 9.467, 16.533], [2.801, 4.319, 22.768], [2.778, 4.302, 18.925], [2.234, 9.583, 20.926], [1.443, 6.256, 17.082], [7.404, 6.047, 14.582], [5.23, 4.591, 14.881], [1.051, 6.101, 19.072], [4.709, 9.573, 20.409], [0.433, 0.818, 23.665], [8.571, 0.811, 18.942], [2.911, 0.682, 18.865], [7.881, 2.889, 14.902], [9.642, 2.514, 18.226], [1.472, 2.564, 22.816], [0.432, 7.812, 23.663], [7.582, 0.992, 17.134], [1.338, 9.627, 19.012], [0.234, 4.295, 19.592], [0.114, 0.427, 13.946], [2.219, 2.521, 20.916], [8.006, 1.154, 12.234], [0.613, 8.814, 15.193], [7.376, 7.522, 17.238], [0.239, 8.772, 11.188], [6.525, 5.894, 17.488], [3.999, 3.972, 12.468], [7.652, 4.505, 16.984], [3.028, 6.366, 12.836], [2.939, 8.044, 18.758], [6.757, 3.349, 12.592], [3.669, 4.253, 17.305], [9.151, 9.093, 12.017], [-0.395, 1.92, 15.945], [8.018, 6.831, 11.906], [6.807, 0.199, 14.925], [9.575, 6.058, 18.4], [8.496, 4.649, 15.146], [5.58, 6.059, 12.79]]}, "run_times": ["melt and quench of 2 cells with the learned potential PET-MAD, 64 runs (162 atoms): 2,303 to 5,479 s each on 4 vCPUs (AMD EPYC, Intel Xeon).", "r²SCAN relaxation, 128 runs (162 atoms): 106 to 926 s each on 16 vCPUs (AMD EPYC, Intel Xeon).", "HSE06 single point, 4 runs (162 atoms): 407 to 569 s each on 16 vCPUs (AMD EPYC)."]}